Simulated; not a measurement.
{"formula": "KSmHP3O10", "space_group": "P-1", "property": "dielectric response", "method": {"name": "r²SCAN perturbation theory, at 0 K", "program": "our DFT code", "known_error": "In our tests against measurements, in r²SCAN, electronic permittivities of main-group and closed-shell compounds were typically 4% too high (65 crystals), and static ones under 20 were 4% off (85, mostly measured at room temperature); in oxides with 4f in the core, three electronic ones were within 7% and four static ones under 30 were 1 to 22% off, but no tested crystal was molecular or hydrogen-bonded."}, "notes": ["Any group that turns in the real crystal, and would add to the static permittivity, is held here in one orientation.", "The indices and the reflectance, at normal incidence, hold well below the gap and above the vibrations, and the polarisability is by Clausius and Mossotti's relation. A single permittivity is a mean over directions, and the single index and the reflectance follow from the mean electronic permittivity. The principal indices are listed lowest first, and the birefringence is their spread.", "Tensors have x along a and y in the plane of a and b, and a Born tensor is that of the atom at its site's listed position, with a row for each direction of the field. An element's sites are numbered in the structure's order.", "The listed frequencies are harmonic, at Γ and transverse, with each degenerate set given once. Stability away from Γ wasn't calculated.", "The remaining notes are on the crystal's structure and ground state.", "Sm is calculated as trivalent, with its 4f electrons held in the core, so their moment and levels are left out. Its PAW file is pslibrary's, regenerated with an added f projector that was set by agreement with VASP.", "Sm's empty 4f level may really lie below the conduction band, and narrow the gap.", "The gap in r²SCAN is usually too narrow, unless a real 4f level lies inside it."], "caution": "Some of these results are doubtful; see the notes after them.", "structure": {"cell": {"a": 6.961, "b": 7.729, "c": 8.563, "alpha": 73.49, "beta": 73.52, "gamma": 82.51}, "sites": [["K", "2i", 0.2076, 0.2181, 0.038], ["Sm", "2i", 0.2253, 0.1292, 0.5117], ["H", "2i", 0.3137, 0.6974, 0.0792], ["P", "2i", 0.1467, 0.5385, 0.639], ["P", "2i", 0.3286, 0.7291, 0.8152], ["P", "2i", 0.3296, 0.8082, 0.3412], ["O", "2i", 0.0421, 0.3455, 0.3358], ["O", "2i", 0.1348, 0.9277, 0.3699], ["O", "2i", 0.1345, 0.3387, 0.6759], ["O", "2i", 0.1938, 0.891, 0.7622], ["O", "2i", 0.2571, 0.6415, 0.009], ["O", "2i", 0.278, 0.6024, 0.4489], ["O", "2i", 0.2831, 0.564, 0.7514], ["O", "2i", 0.4173, 0.8003, 0.1626], ["O", "2i", 0.4498, 0.2475, 0.2427], ["O", "2i", 0.4644, 0.869, 0.426]], "relaxed_in": "r²SCAN", "starting_structure": "a calculated one from the Materials Project"}, "values": {"static_permittivity": 6.95, "electronic_permittivity": 2.55, "ionic_permittivity": 4.4, "refractive_index": 1.6, "principal_refractive_indices": [1.578, 1.597, 1.618], "birefringence": 0.04, "reflectance_below_the_gap": 0.053, "electronic_polarisability_Å3_per_formula_unit": 17.2, "static_permittivity_tensor": [[6.43, 0.59, 0.64], [0.59, 7.86, 0.21], [0.64, 0.21, 6.56]], "electronic_permittivity_tensor": [[2.57, 0.02, 0.03], [0.02, 2.57, 0.03], [0.03, 0.03, 2.51]], "born_charges_e": [{"site": "K", "mean": 1.25, "tensor": [[1.22, -0.03, -0.05], [-0.04, 1.1, -0.02], [-0.09, -0.02, 1.43]]}, {"site": "Sm", "mean": 3.87, "tensor": [[4.28, -0.15, 0.03], [-0.19, 4.16, 0.06], [0.01, -0.05, 3.18]]}, {"site": "H", "mean": 0.9, "tensor": [[0.78, 0.43, 0.41], [0.49, 0.77, 0.45], [0.85, 0.81, 1.16]]}, {"site": "P1", "mean": 3.5, "tensor": [[3.55, -0.11, 0.09], [0.53, 3.9, -0.24], [0.26, 0.12, 3.04]]}, {"site": "P2", "mean": 3.51, "tensor": [[3.53, 0.4, 0.28], [0.01, 3.26, 0.03], [0.08, -0.1, 3.76]]}, {"site": "P3", "mean": 3.43, "tensor": [[3.24, 0.24, 0.12], [-0.02, 3.44, 0.34], [-0.18, 0.04, 3.61]]}, {"site": "O1", "mean": -1.56, "tensor": [[-1.95, 0.76, -0.18], [0.51, -1.61, 0.14], [-0.13, 0.04, -1.13]]}, {"site": "O2", "mean": -1.75, "tensor": [[-2.24, 0.25, 0.22], [0.29, -1.85, -0.31], [0.21, -0.21, -1.18]]}, {"site": "O3", "mean": -1.68, "tensor": [[-1.1, -0.12, -0.05], [-0.16, -2.82, -0.21], [-0.05, -0.17, -1.12]]}, {"site": "O4", "mean": -1.6, "tensor": [[-1.4, 0.31, -0.23], [0.46, -1.78, 0.57], [-0.23, 0.53, -1.62]]}, {"site": "O5", "mean": -1.53, "tensor": [[-1.1, -0.22, -0.33], [-0.26, -1.01, -0.2], [-0.38, -0.19, -2.47]]}, {"site": "O6", "mean": -1.63, "tensor": [[-1.11, -0.26, 0.47], [-0.29, -1.73, 0.73], [0.44, 0.61, -2.04]]}, {"site": "O7", "mean": -1.75, "tensor": [[-1.88, -0.81, -0.73], [-0.82, -1.97, -0.52], [-0.78, -0.57, -1.41]]}, {"site": "O8", "mean": -1.59, "tensor": [[-1.2, -0.16, -0.07], [-0.11, -1.3, -0.57], [-0.17, -0.69, -2.26]]}, {"site": "O9", "mean": -1.61, "tensor": [[-2.15, -0.13, 0.57], [-0.15, -1.0, 0.12], [0.5, 0.1, -1.67]]}, {"site": "O10", "mean": -1.77, "tensor": [[-2.47, -0.38, -0.55], [-0.26, -1.57, -0.38], [-0.34, -0.25, -1.28]]}], "infrared_active_frequencies_cm-1": [58, 100, 103, 119, 138, 146, 156, 166, 175, 188, 190, 200, 221, 240, 252, 278, 308, 333, 344, 381, 384, 422, 480, 503, 508, 522, 535, 562, 571, 599, 690, 770, 876, 910, 966, 1005, 1015, 1051, 1085, 1121, 1181, 1194, 1254, 1279, 2796], "permittivity_that_each_adds": [0.63, 0.18, 0.14, 0.41, 0.05, 0.29, 0.13, 0.18, 0.1, 0.29, 0.1, 0.09, 0.32, 0.07, 0.13, 0.13, 0.06, 0.02, 0.09, 0.02, 0.0, 0.04, 0.02, 0.06, 0.04, 0.09, 0.05, 0.01, 0.04, 0.0, 0.04, 0.02, 0.02, 0.08, 0.04, 0.04, 0.06, 0.06, 0.06, 0.02, 0.06, 0.04, 0.04, 0.01, 0.04], "other_optical_frequencies_cm-1": [61, 74, 87, 94, 106, 114, 126, 133, 139, 144, 160, 178, 183, 195, 205, 220, 225, 253, 288, 312, 326, 346, 370, 381, 432, 481, 500, 512, 521, 531, 564, 573, 604, 704, 771, 887, 909, 955, 1014, 1020, 1071, 1087, 1131, 1181, 1214, 1232, 1278, 2798], "highest_polar_longitudinal_frequency_cm-1": 2867}, "ground_state": {"method": "r²SCAN", "program": "our DFT code", "energy_above_hull_meV_per_atom": 0, "magnetic_order_without_4f_moments": "none"}, "notes_on_the_results": {"notes": ["Of the 4.40 that the ions add to the mean permittivity, 0.63 comes from the vibration at 58 cm⁻¹ (kinetic energy 90% K) and 0.41 from that at 119 cm⁻¹ (36% K, 32% O and 25% Sm). The polar vibrations' mean frequency, weighted by what each adds and taken over inverse squares, is 120 cm⁻¹.", "The lowest optical vibration's kinetic energy is 90% K, and the highest one's 93% H.", "A proton lies in a short hydrogen bond, which harmonic vibrations describe poorly.", "The structure's symmetry forbids piezoelectricity."]}, "run_times": {"this_property": ["Our DFT code, r²SCAN DFPT Γ-point phonons, permittivity and Born charges with their ground state (32 atoms, 24 k-points): 17 min on 16 vCPUs (AMD EPYC)."]}}